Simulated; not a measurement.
{"formula": "Al2O3", "crystal": "Al2O3", "space_group": "R-3c", "property": "how much a point defect lowers the lattice thermal conductivity", "of": {"defect": "As on Al's site", "site": "12c (0, 0, 0.1482)", "charge": 0, "unpaired_electrons": 0, "guest's_distance_from_that_site_in_r²SCAN_Å": 0.11, "masses_amu": {"As": 74.9, "Al": 27.0}, "1e20_per_cm3_as_percent_of_the_atoms": 0.085}, "series": ["Defects on Al's site in Al2O3, at a charge of 0, as scatterers of heat", "As on Al's site in Al2O3, at each charge, as a scatterer of heat", "As on Al's site in different crystals, at a charge of 0, as a scatterer of heat"], "method": {"programs": "VASP 6.6.1 for the forces, phono3py 4.13 for three-phonon scattering and the Boltzmann equation, FourPhonon 1.3 for four-phonon scattering, and our own scripts for the sum over the three lowest branches, isotope scattering (by Tamura's formula), relaxations, force constants and T-matrix", "steps": ["The defect's spin and starting structure were taken from a separate search of ours in VASP, among several structures. By that search's energies in r²SCAN, set against HSE06's band edges, this is its stable charge for Fermi levels from 3.67 to 6.16 eV above the valence-band top, in a gap of 8.11 eV.", "It was relaxed in r²SCAN in supercells of 80 and 160 sites, and from r²SCAN's structure in HSE06 and in PBEsol in 80, each at that method's own lattice constants. Its distances and stretching constants are given for the large supercell in r²SCAN, and for the small one in the other two.", "In each of those, force constants were calculated for the guest and its first neighbours, and for any far-moved or spin-bearing atoms and their neighbours, by moves of ±0.02 Å, with symmetry used for equivalent atoms. In r²SCAN's small supercell that was done for the nearest 11 atoms, out to about the second neighbours, and every method takes the outer ones' part from there. HSE06 and PBEsol take the change from the small supercell to the large one from r²SCAN. Further out, to about 8 Å, the change in the force constants comes from the defect's strain and the pure crystal's third-order constants.", "Each phonon's rate of scattering is the T-matrix's, which holds to all orders for one defect in an endless crystal (after Mingo and others, 2010). It's averaged over the defect's orientations, multiplied by the concentration, and added to the phonon's other rates. A rate that is given for a frequency is a weighted mean over the phonons within about 12% of it, each scaled to it as the fourth power (or within about 20% and as the square, for the pure crystal's). So near a sharp resonance it can be far from the rate at that very frequency. Mass and bonds interfere, so their separate parts don't add up to the whole. A resonance here is a frequency at which one scattering channel's phase shift rises through an odd multiple of π/2, where that channel scatters as strongly as it can. It may be sharp or very broad, and is counted only if the shift goes on by at least 0.1π before it falls back. The shifts are found with the crystal's spectrum smoothed over about 0.2% of its highest frequency, so a resonance that needs a sharper feature of that spectrum, such as a flat band's edge, isn't counted. In 200 tests on coarser grids of frequencies and wavevectors, 96% gave the same result within 3%. In the others the lowest resonance moved by up to 60%, or was found on only one grid.", "The pure crystal was relaxed in each method, at 0 K and with no thermal expansion. HSE06's was relaxed in r²SCAN with the hybrid's change in the forces and stress added, as found in a supercell of 80 atoms.", "Its harmonic force constants come from moving each atom by ±0.02 Å, in r²SCAN in a supercell of 160 atoms. HSE06's and PBEsol's are those, plus the method's own difference from r²SCAN in 80 atoms. Each supercell has one k-point, away from Γ, and a cutoff of 420 eV. The dipoles' long-range part has VASP's Born charges in PBEsol, and the electronic permittivity in r²SCAN from our DFT code. It's multiplied by 1.01 in HSE06 and 0.92 in PBEsol, as fitted to their distant force constants.", "Its third- and fourth-order constants were fitted to the forces in small, randomly shaken supercells, in r²SCAN and in PBEsol. HSE06 has no fit of its own. It takes r²SCAN's, with the third order multiplied by 0.99, the ratio of the two methods' cubic forces in one shaken supercell.", "The conductivity is the lattice's alone, with three-phonon, four-phonon and natural isotope scattering, and is a mean over directions unless one is named. Relaxation times were summed over a mesh of 2,535 wavevectors, except in the three lowest branches, which our own script summed over 6,000 distinct ones that crowd towards Γ. There the three- and four-phonon rates are interpolated, with the three-phonon ones near Γ calculated on meshes two and four times as fine. For longer waves than were calculated, both are taken to fall as the square of the frequency. What the full solution of the Boltzmann equation adds to the relaxation times' result was taken from a mesh of 441 wavevectors, and the tunnelling between branches was added."], "known_error": "This method missed our pass mark against measurements at 300 K. For 11 impurities that give few free carriers, r²SCAN's added thermal resistivity is typically off by a factor of 1.6, either way, where the mark was 1.5. The worst three are off by 2.5 to 3, and the conductivity itself typically by 22%. Of 21 pairs of their samples that differ clearly, 15 are in the right order. A twelfth impurity gave no result. No oxide is in that check. The change in the force constants is cut off beyond the nearest atoms, in every method alike. Against r²SCAN's own forces for a frozen sound wave, on ten dopants, that put the bonds' part of the scattering off by about 10% in the middle of the acoustic band, and by a typical factor of 1.5 (2.7 at worst) at the lowest frequencies tested, either way. Against published calculations of 12 defects, r²SCAN's added resistivity is within 40% for nine. For three shallow dopants it's about two to four times smaller than theirs, which we haven't explained."}, "results": {"r²SCAN": {"mean_conductivity_at_300_K_W_per_m_K": {"pure": 38.8, "1e17 per cm³": 38.8, "1e18 per cm³": 38.6, "1e19 per cm³": 37.1, "1e20 per cm³": 29.1, "1e21 per cm³": 15.4}, "defects_per_cm3_that_lower_it_by": {"a tenth": 2.6e+19, "half": 4.8e+20}, "with_1e20_defects_per_cm3": {"fall_at_300_K_percent": 25, "added_thermal_resistivity_at_300_K_m_K_per_kW": 8.6, "conductivity_at_300_K_with_part_of_the_scattering_W_per_m_K": {"the change of mass alone": 33.3, "the change of the bonds alone": 33.0}, "other_conductivities_W_per_m_K": {"across c, at 300 K": {"pure": 38.9, "with_defects": 29.4}, "along c, at 300 K": {"pure": 38.7, "with_defects": 28.3}, "at 200 K": {"pure": 76.0, "with_defects": 48.0}, "at 400 K": {"pure": 26.5, "with_defects": 21.6}, "at 600 K": {"pure": 16.7, "with_defects": 14.7}, "with boundaries that limit free paths to 20 nm, at 300 K": {"pure": 13.3, "with_defects": 10.9}, "with boundaries that limit free paths to 100 nm, at 300 K": {"pure": 22.5, "with_defects": 16.6}, "with boundaries that limit free paths to 1000 nm, at 300 K": {"pure": 32.2, "with_defects": 23.2}}, "below_which_half_of_the_heat_is_carried_by_relaxation_times_at_300_K": {"frequency_THz": {"pure": 5.1}, "free_path_nm": {"pure": 53}}, "mean_scattering_rates_of_phonons_at_300_K_per_ns": {"2 THz": {"by_the_defects": 0.81, "by_their_mass_alone": 0.26, "by_their_bonds_alone": 0.45, "in_the_pure_crystal": 33}, "3 THz": {"by_the_defects": 6.1, "by_their_mass_alone": 1.8, "by_their_bonds_alone": 2.5, "in_the_pure_crystal": 75}, "4 THz": {"by_the_defects": 52, "by_their_mass_alone": 9.2, "by_their_bonds_alone": 8.7, "in_the_pure_crystal": 130}, "6 THz": {"by_the_defects": 160, "by_their_mass_alone": 160, "by_their_bonds_alone": 84, "in_the_pure_crystal": 260}, "8 THz": {"by_the_defects": 150, "by_their_mass_alone": 88, "by_their_bonds_alone": 160, "in_the_pure_crystal": 360}, "12 THz": {"by_the_defects": 140, "by_their_mass_alone": 40, "by_their_bonds_alone": 120, "in_the_pure_crystal": 350}}}, "lowest_resonance": {"frequency_THz": 4.9}, "the_guest's_neighbours": [{"to": "3 O", "distance_Å": 2.02, "stretching_constant_eV_per_Å2": 3.3}, {"to": "3 O", "distance_Å": 2.14, "stretching_constant_eV_per_Å2": 1.4}], "Al's_neighbours_in_the_pure_crystal": [{"to": "3 O", "distance_Å": 1.85, "stretching_constant_eV_per_Å2": 6.7}, {"to": "3 O", "distance_Å": 1.97, "stretching_constant_eV_per_Å2": 1.5}], "principal_stiffnesses_against_moving_that_atom_alone_eV_per_Å2": {"As": [16.4, 18.7, 18.7], "Al in the pure crystal": [20.3, 23.0, 23.0]}}, "HSE06": {"mean_conductivity_at_300_K_W_per_m_K": {"pure": 36.7, "1e17 per cm³": 36.7, "1e18 per cm³": 36.5, "1e19 per cm³": 35.1, "1e20 per cm³": 27.6, "1e21 per cm³": 14.7}, "defects_per_cm3_that_lower_it_by": {"a tenth": 2.7e+19, "half": 5e+20}, "with_1e20_defects_per_cm3": {"fall_at_300_K_percent": 25, "added_thermal_resistivity_at_300_K_m_K_per_kW": 9.0, "conductivity_at_300_K_with_part_of_the_scattering_W_per_m_K": {"the change of mass alone": 31.7, "the change of the bonds alone": 31.0}, "other_conductivities_W_per_m_K": {"across c, at 300 K": {"pure": 36.7, "with_defects": 27.9}, "along c, at 300 K": {"pure": 36.6, "with_defects": 27.0}, "at 200 K": {"pure": 71.3, "with_defects": 45.2}, "at 400 K": {"pure": 25.2, "with_defects": 20.5}, "at 600 K": {"pure": 15.9, "with_defects": 14.0}, "with boundaries that limit free paths to 20 nm, at 300 K": {"pure": 12.9, "with_defects": 10.5}, "with boundaries that limit free paths to 100 nm, at 300 K": {"pure": 21.5, "with_defects": 15.9}, "with boundaries that limit free paths to 1000 nm, at 300 K": {"pure": 30.5, "with_defects": 22.1}}, "below_which_half_of_the_heat_is_carried_by_relaxation_times_at_300_K": {"frequency_THz": {"pure": 5.1}, "free_path_nm": {"pure": 51}}, "mean_scattering_rates_of_phonons_at_300_K_per_ns": {"2 THz": {"by_the_defects": 0.92, "by_their_mass_alone": 0.27, "by_their_bonds_alone": 0.54, "in_the_pure_crystal": 35}, "3 THz": {"by_the_defects": 7.2, "by_their_mass_alone": 1.9, "by_their_bonds_alone": 3.0, "in_the_pure_crystal": 80}, "4 THz": {"by_the_defects": 70, "by_their_mass_alone": 9.8, "by_their_bonds_alone": 11, "in_the_pure_crystal": 140}, "6 THz": {"by_the_defects": 150, "by_their_mass_alone": 160, "by_their_bonds_alone": 120, "in_the_pure_crystal": 280}, "8 THz": {"by_the_defects": 160, "by_their_mass_alone": 84, "by_their_bonds_alone": 160, "in_the_pure_crystal": 380}, "12 THz": {"by_the_defects": 140, "by_their_mass_alone": 38, "by_their_bonds_alone": 120, "in_the_pure_crystal": 380}}}, "lowest_resonance": {"frequency_THz": 4.8}, "the_guest's_neighbours": [{"to": "3 O", "distance_Å": 2.01, "stretching_constant_eV_per_Å2": 3.1}, {"to": "3 O", "distance_Å": 2.13, "stretching_constant_eV_per_Å2": 1.1}], "Al's_neighbours_in_the_pure_crystal": [{"to": "3 O", "distance_Å": 1.85, "stretching_constant_eV_per_Å2": 6.4}, {"to": "3 O", "distance_Å": 1.97, "stretching_constant_eV_per_Å2": 1.4}], "principal_stiffnesses_against_moving_that_atom_alone_eV_per_Å2": {"As": [16.8, 18.8, 18.8], "Al in the pure crystal": [19.9, 22.7, 22.7]}}, "PBEsol": {"mean_conductivity_at_300_K_W_per_m_K": {"pure": 35.9, "1e17 per cm³": 35.9, "1e18 per cm³": 35.7, "1e19 per cm³": 34.5, "1e20 per cm³": 27.6, "1e21 per cm³": 15.0}, "defects_per_cm3_that_lower_it_by": {"a tenth": 3e+19, "half": 5.6e+20}, "with_1e20_defects_per_cm3": {"fall_at_300_K_percent": 23, "added_thermal_resistivity_at_300_K_m_K_per_kW": 8.4, "conductivity_at_300_K_with_part_of_the_scattering_W_per_m_K": {"the change of mass alone": 30.9, "the change of the bonds alone": 31.3}, "other_conductivities_W_per_m_K": {"across c, at 300 K": {"pure": 36.1, "with_defects": 28.1}, "along c, at 300 K": {"pure": 35.5, "with_defects": 26.6}, "at 200 K": {"pure": 69.5, "with_defects": 45.6}, "at 400 K": {"pure": 24.7, "with_defects": 20.4}, "at 600 K": {"pure": 15.6, "with_defects": 13.8}, "with boundaries that limit free paths to 20 nm, at 300 K": {"pure": 12.7, "with_defects": 10.5}, "with boundaries that limit free paths to 100 nm, at 300 K": {"pure": 21.2, "with_defects": 16.0}, "with boundaries that limit free paths to 1000 nm, at 300 K": {"pure": 29.9, "with_defects": 22.2}}, "below_which_half_of_the_heat_is_carried_by_relaxation_times_at_300_K": {"frequency_THz": {"pure": 5.0}, "free_path_nm": {"pure": 49}}, "mean_scattering_rates_of_phonons_at_300_K_per_ns": {"2 THz": {"by_the_defects": 0.8, "by_their_mass_alone": 0.3, "by_their_bonds_alone": 0.41, "in_the_pure_crystal": 36}, "3 THz": {"by_the_defects": 6.2, "by_their_mass_alone": 2.1, "by_their_bonds_alone": 2.2, "in_the_pure_crystal": 81}, "4 THz": {"by_the_defects": 54, "by_their_mass_alone": 11, "by_their_bonds_alone": 7.8, "in_the_pure_crystal": 140}, "6 THz": {"by_the_defects": 150, "by_their_mass_alone": 150, "by_their_bonds_alone": 77, "in_the_pure_crystal": 280}, "8 THz": {"by_the_defects": 130, "by_their_mass_alone": 77, "by_their_bonds_alone": 130, "in_the_pure_crystal": 360}, "12 THz": {"by_the_defects": 130, "by_their_mass_alone": 36, "by_their_bonds_alone": 120, "in_the_pure_crystal": 380}}}, "lowest_resonance": {"frequency_THz": 4.9}, "the_guest's_neighbours": [{"to": "3 O", "distance_Å": 2.02, "stretching_constant_eV_per_Å2": 4.1}, {"to": "3 O", "distance_Å": 2.15, "stretching_constant_eV_per_Å2": 1.8}], "Al's_neighbours_in_the_pure_crystal": [{"to": "3 O", "distance_Å": 1.86, "stretching_constant_eV_per_Å2": 6.4}, {"to": "3 O", "distance_Å": 1.97, "stretching_constant_eV_per_Å2": 1.6}], "principal_stiffnesses_against_moving_that_atom_alone_eV_per_Å2": {"As": [16.3, 18.9, 18.9], "Al in the pure crystal": [19.0, 21.7, 21.7]}}}, "agreement": "At 300 K, 1e20 of these defects per cm³ lower the mean conductivity by 25% in r²SCAN, 25% in HSE06 and 23% in PBEsol. So the methods agree closely on the added resistivity, whose largest value is 1.07 times the smallest. Beside that of the Al that it replaces, the guest's mean stiffness is 19% lower in r²SCAN, 17% lower in HSE06 and 13% lower in PBEsol. In every method the changes of mass and of the bonds scatter about equally. The lowest resonance is at 4.9 THz in r²SCAN, 4.8 THz in HSE06 and 4.9 THz in PBEsol.", "structure": {"host": {"cell_in_Å": {"r²SCAN": {"a": 4.754, "c": 12.98}, "HSE06": {"a": 4.751, "c": 12.973}, "PBEsol": {"a": 4.773, "c": 13.008}}, "sites_in_r²SCAN": [["Al", "12c", 0.0, 0.0, 0.1482], ["O", "18e", 0.3063, 0.0, 0.25]], "starting_structure": "a measured one from the Crystallography Open Database"}, "the_guest's_place_in_r²SCAN_as_fractions_of_the_cell": [0.0, 0.0, 0.14], "nearby_atoms_in_r²SCAN_in_Å_from_the_guest_with_x_along_a_and_y_in_the_plane_of_a_and_b": [["As", 0.0, 0.0, 0.0], ["O", 1.03, 1.56, -0.77], ["O", -1.87, 0.12, -0.77], ["O", 0.83, -1.68, -0.77], ["O", 1.52, 0.04, 1.5], ["O", -0.8, 1.3, 1.5], ["O", -0.72, -1.34, 1.5], ["Al", 0.0, 0.0, 2.76], ["Al", -2.42, 1.39, 0.6], ["Al", 0.01, -2.79, 0.6], ["Al", 2.41, 1.4, 0.6]]}, "notes": {"on all the methods": ["These values are for this defect alone, spread at random, with no clusters or precipitates. The higher concentrations may be far more than the crystal can dissolve.", "Spin–orbit coupling is left out.", "In r²SCAN, the added resistivity at 1e20 per cm³ changes by 0.34% without the finest mesh of wavevectors, by relaxation times, and by 2% if the second neighbours' own force constants come from the strain alone.", "One of the pure crystal's shear moduli can be found from its long waves in two ways, which elasticity requires to agree. As speeds of sound, they differ by 7% in r²SCAN, probably from errors in the supercell's most distant force constants. ", "The pure crystal's own force constants and scattering rates were calculated once beforehand, in 304 core-hours, which the runs below leave out."]}, "run_times": ["r²SCAN relaxation in VASP, 2 runs (80 to 160 atoms): 292 to 561 s each on 16 vCPUs (AMD EPYC, Intel Xeon).", "r²SCAN force constants in VASP, 3 runs (80 to 160 atoms): 1,012 to 1,805 s each on 16 vCPUs (AMD EPYC, Intel Xeon).", "the change in the force constants, and the supercell's stability, 4 runs: 2 s each on 4 vCPUs (AMD EPYC, Intel Xeon).", "the T-matrix, and the Boltzmann equation in phono3py, 3 runs: 166 to 191 s each on 16 vCPUs (Intel Xeon).", "the scattering's phase shifts, for any resonances, 3 runs: 70 to 77 s each on 16 vCPUs (Intel Xeon).", "HSE06 relaxation in VASP (80 atoms): 576 s on 16 vCPUs (AMD EPYC).", "HSE06 force constants in VASP (80 atoms): 1,971 s on 16 vCPUs (Intel Xeon).", "PBEsol relaxation in VASP (80 atoms): 94 s on 16 vCPUs (AMD EPYC).", "PBEsol force constants in VASP (80 atoms): 383 s on 16 vCPUs (Intel Xeon)."]}